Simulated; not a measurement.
{"formula": "Zr3Ru4In", "space_group": "R-3m", "property": "surface energy and work function", "of": {"face": "(0 0 0 1)", "terminations": ["In, with Ru at 1.02 Å beneath it as cut", "Ru, with Zr at 0.76 Å beneath it as cut"]}, "method": {"name": "r²SCAN on a slab", "program": "dft", "known_error": "In our r²SCAN tests, work functions were 0.2 eV too low on average and up to 0.7 (37 faces of 16 crystals), and five elements' mean surface energies within 21% of measurement; compounds' are untested."}, "notes": ["The surface stress is rough: in our test on one face of a metal, it went from 0.8 to 1.9 N/m with the mesh and the thickness.", "The cut breaks 21.9 Ru–In (2.84 Å), 16.5 Zr–In (3.19 Å) and 11.0 Zr–Ru (2.79 Å) bonds per nm², for the two new faces together.", "The slab's two sides differ, so its energy and stress are their means, and any pair of numbers is in the order of the terminations.", "The slab is bare and stoichiometric. A learned potential (PET-OMat) chose its cut and starting positions, from which r²SCAN relaxed it, with its middle held. A reconstruction may have been missed, and no other thickness was tried."], "structure": {"cell": {"a": 4.588, "c": 22.378}, "sites": [["Zr", "3a", 0, 0, 0], ["Zr", "6c", 0, 0, 0.246], ["Ru", "6c", 0, 0, 0.1213], ["Ru", "6c", 0, 0, 0.3731], ["In", "3b", 0, 0, 0.5]], "relaxed_in": "r²SCAN", "starting_structure": "a calculated one from the Alexandria database", "slab": {"atoms": 16, "thickness_A": 14.9, "surface_cell": {"a": 4.59, "b": 4.59, "gamma": 120.0}}}, "values": {"mean_surface_energy_J_per_m2": 2.24, "work_function_eV": [4.53, 3.89], "mean_tensile_surface_stress_averaged_over_directions_N_per_m": 2.5, "outer_atoms_move_out_from_slab_middle_A": [{"In": -0.01}, {"Ru": -0.18}]}, "ground_state": {"method": "r²SCAN", "program": "dft", "energy_above_hull_meV_per_atom": 0, "magnetic_order": "none"}, "notes_on_the_results": {"notes": ["Another cut of this face gives 2.21 J/m²."]}, "run_times": {"this_property": ["The learned potential PET-OMat, first guess at the structure, which DFT may not use (8 atoms): 7 s on 4 vCPUs (Intel Xeon).", "The learned potential PET-OMat, screening and relaxations of candidate slabs, 4 runs (at most 112 atoms): from 31 s (1 face) to 1.9 min (15 faces) on 16 vCPUs, summing to 3.7 min.", "r²SCAN relaxation in a fixed cell (16 atoms, 64 k-points, cell with vacuum, 5 steps): 44 s on 4 vCPUs (Intel Xeon 6975P-C).", "r²SCAN relaxation in a fixed cell (32 atoms, 40 k-points, cell with vacuum, 5 steps): 4 s on one H100 GPU.", "r²SCAN relaxation in a fixed cell, 5 runs (cell with vacuum): from 59 s (24 atoms, 40 k-points, 5 steps) to 2.1 min (24 atoms, 64 k-points, 7 steps) on 16 vCPUs, summing to 6.7 min.", "r²SCAN single point, 7 runs: from 27 s (8 atoms, 1,296 k-points) to 5.1 min (48 atoms, 48 k-points, cell with vacuum) on 4 vCPUs, summing to 21 min.", "r²SCAN single point, 5 runs: from 40 s (8 atoms, 1,512 k-points) to 1.9 min (24 atoms, 84 k-points, cell with vacuum) on 16 vCPUs (Intel Xeon), summing to 7.1 min.", "Together these used 6.2 vCPU-hours and 4 s of an H100.", "These runs were for 7 cuts of its faces together."]}}